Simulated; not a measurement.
{"fragment": "HN(CH3)2", "formula": "C2H7N", "covered_by": "Si*, 18 in the cell, or 14.5 a nm²", "face": "tetragonal MoSi₂(112)", "about": "Part of a network of reactions for the thermal atomic layer deposition of MoSi2 on itself. The slab was cut from the crystal at rev-vdW-DF2's lattice (a = 3.215, c = 7.867 Å), and is 8.3 Å thick, with its lowest 57% of atoms held and Si outermost. In rev-vdW-DF2 it had the lowest surface energy of 19 endings of 9 low-index faces that aren't polar, each in its smallest cell, at chemical potentials midway between those of the film's equilibria with its two neighbouring solids. In rev-vdW-DF2's tests of this slab with Cl, CO and an adatom, a finer k-mesh than the energies' moved an energy of adsorption by up to 0.02 eV (1.8%), a wider cell (where the site was the same) by 0.03 eV (2.3%), and more held layers by 0.09 eV (7.4%), where the percentages are of those energies' mean size. Its outer atoms shift off their symmetric places, in patterns that lie within 0.02 eV a cell of one another. The film is taken to be this form of the crystal, though it may grow in another, or be amorphous.", "method": "Plane-wave PAW DFT in our DFT code. rev-vdW-DF2 made the structures and vibrations, from starts that learned potentials proposed, and r²SCAN+rVV10, optB88-vdW and RPBE are single points on those structures. optB88-vdW is close kin to rev-vdW-DF2, so their agreement shows little. RPBE has no dispersion, so it binds large fragments too weakly, to the slab and to each other. A star marks what is adsorbed. Energies are electronic, with no zero-point energy unless they say so. PET-MAD ran with D3 dispersion. The slab is Mo24Si60, with its lowest 48 atoms held, in a cell of 1.24 nm² by 27.5 Å, with a dipole correction. Its k-mesh is 2×2 shifted for structures and 3×3 for energies, which are extrapolated from a Gaussian smearing of 0.2 eV. Each energy had a search for lower electronic states. rev-vdW-DF2's also tested for a magnet, and the other methods have spin only where it found one. In a bond or a structure the slab's atoms are marked (s) and the layer's (l), and z is from the slab's highest atom under the layer alone. Atoms count as bonded within 1.22 times the sum of their covalent radii plus 0.1 Å, and hollows of different stacking aren't told apart. Wavenumbers are with the slab held still, so by the reduced mass the stretch of a bond to one of its atoms is too low, by up to about half where that atom is much the lighter. The layer is held still too, so the stretch of a heavy atom's bond to one of its light atoms can be several times too low. The layer serves as the surface. Its atoms stay near their places in the lowest arrangement found in which all touch the slab, and none of the slab's moves by over about 1.8 Å. Each energy is taken against that layer alone. Whatever the equation names is added to the whole layer. Whether such a layer would form, or last at a process's temperature, isn't tested here.", "the_layer_alone_in_rev-vdW-DF2": {"copies_by_their_bonds": {"Si to 1 Si": 10, "Si to 1 Mo and 3 Si": 5, "Si to 1 Mo and 2 Si": 1, "Si to 2 Mo and 4 Si": 1, "Si to 1 Mo and 4 Si": 1}, "contacts_of_bonding_length_between_copies": {"Si–Si": 28}, "it_rebuilds_the_face": "It moves atoms of the slab by up to about 1.4 Å."}, "known_errors": ["Against 9 binding energies of H, O and small molecules on Ru, Rh and Ir, derived from measurements, the mean absolute error was 0.33 eV (29% of the mean size) in rev-vdW-DF2, 0.49 (43%) in r²SCAN+rVV10, 0.33 (29%) in optB88-vdW and 0.29 (25%) in RPBE. In rev-vdW-DF2, all of them were too strong. RPBE's error is mostly that of NH₃ and two alkanes, which it binds too weakly or not at all. In rev-vdW-DF2, 7 differences between them of over 0.2 eV (0.61 on average) were 25% off, and 100% had the right sign. So rev-vdW-DF2 missed our pass mark (0.2 eV and 25%, with differences under 50% off and 85% right in sign). Trends between faces are barely tested. No measured case had a halogen, a precursor or a large ligand, or was on Mo or a compound.", "That check is of clean faces. Among spectators only two values were checked, water's binding among O on Ru and CO's barrier to burning among O on Rh (with 0.44 of a layer, against the measured 0.5), and the mean absolute error was 0.18 eV (20% of the mean size) in rev-vdW-DF2, 0.33 (37%) in r²SCAN+rVV10, 0.18 (21%) in optB88-vdW and 0.27 (30%) in RPBE. These are too few for a pass.", "A lower arrangement may exist. A fragment that is no step's reactant has seldom had such a start.", "Of 161 random states and tops on covered faces, a search twice as long from another seed found one lower by over 0.1 eV for 29 (18%), by 1.12 eV at most, and only a higher one for 25. It found one for 1 of the 2 that had none.", "In 14 random cases with no spin in the narrower cells, VASP's r²SCAN+rVV10 gave the saddles' heights over their two ends within 0.008 eV of this program's on average (1.0% of their mean size), and 0.04 eV at worst."], "search": "The learned potential PET-MAD relaxed 112 starts, and then 64 changes to the lowest. Another learned potential relaxed the lowest again, with more starts. DFT relaxed 5 of the proposed structures.", "reaction": "HN(CH3)2(g) → HN(CH3)2*", "its_energy_eV": {"covered": {"rev-vdW-DF2": -1.39, "r²SCAN+rVV10": -1.53, "optB88-vdW": -1.47, "RPBE": -0.54, "range": "0.99 eV, 80% of their mean size (0.14 eV without RPBE)", "signs": "agree"}, "clean": {"rev-vdW-DF2": -1.41, "r²SCAN+rVV10": -1.57, "optB88-vdW": -1.43, "RPBE": -0.68}}, "rise_from_the_clean_face_eV": {"rev-vdW-DF2": 0.02, "r²SCAN+rVV10": 0.04, "optB88-vdW": -0.04, "RPBE": 0.14, "range": "0.18 eV, of values near zero (0.08 eV without RPBE)", "signs": "differ"}, "in_rev-vdW-DF2": {"bonded": "N to 1 Si", "bonded_on_the_clean_face": "N to 1 Si", "bonds_to_the_slab_Å": {"N5–Si(l)": [1.99]}, "own_bonds_Å": {"C1–N5": 1.49, "N5–C7": 1.49}, "bader_charge_e": -0.01, "bader_charges_e": {"C1": 0.27, "N5": -1.17, "C7": 0.27}, "work_function_eV": {"the_layer_alone": 4.72, "with_it": 3.93}, "wavenumbers_cm-1": "73 78 98 202 218 232 258 401 441 861 989 1022 1030 1094 1197 1248 1369 1387 1410 1422 1434 1445 1450 2945 2950 3025 3029 3040 3046 3244", "structure_Å": "C1 0.00 0.00 4.47; H2 -0.95 -0.43 4.12; H3 0.49 -0.70 5.16; H4 -0.19 0.96 4.97; N5 0.88 0.25 3.29; H6 1.04 -0.65 2.81; C7 2.22 0.76 3.72; H8 2.88 0.83 2.84; H9 2.09 1.75 4.16; H10 2.66 0.06 4.45; Si(l) -0.04 1.37 1.94"}, "doubts": ["Some of these results are doubtful; see the notes after them."], "notes_on_the_results": {"doubts": ["HN(CH3)2* moves an atom of the slab or the layer by 1.05 Å, so it doesn't simply lie on the face as that was cut.", "The layer itself may not last. In rev-vdW-DF2 a structure of it in which a copy rose out of contact with the slab lay 0.20 eV lower, and was set aside."]}, "run_times": ["a search for a fragment's layers with the learned potential PET-MAD (113 atoms): 2,237 s on 16 vCPUs (AMD EPYC).", "anneals by molecular dynamics, and relaxations with a learned potential, and not DFT (102 atoms): 100 s on one shared H100.", "relaxations with a learned potential, and not DFT, 2 runs (102 to 112 atoms): 2 to 27 s each on one shared H100.", "rev-vdW-DF2 relaxation of a slab in our DFT code, 10 runs (102 to 112 atoms): 55 to 385 s each on 16 vCPUs (AMD EPYC, Intel Xeon).", "rev-vdW-DF2 single point on a slab in our DFT code, with a search for lower electronic states, 4 runs (102 to 112 atoms): 35 to 634 s each on 16 vCPUs (AMD EPYC, Intel Xeon).", "a search for a fragment's poses with the learned potential PET-MAD (112 atoms): 571 s on 16 vCPUs (Intel Xeon).", "r²SCAN+rVV10 single point on a slab in our DFT code, with a search for lower electronic states, 2 runs (102 to 112 atoms): 107 to 229 s each on 16 vCPUs (AMD EPYC, Intel Xeon).", "optB88-vdW single point on a slab in our DFT code, with a search for lower electronic states, 2 runs (102 to 112 atoms): 75 to 81 s each on 16 vCPUs (Intel Xeon).", "RPBE single point on a slab in our DFT code, with a search for lower electronic states, 2 runs (102 to 112 atoms): 90 to 114 s each on 16 vCPUs (Intel Xeon).", "rev-vdW-DF2 force constants of an adsorbate by finite differences in our DFT code, 2 runs (112 atoms): 1,371 to 2,003 s each on 16 vCPUs (Intel Xeon)."]}